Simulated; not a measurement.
{"formula": "C6H12ClNO2", "space_group": "P2_1", "property": "electric field gradients and quadrupole couplings", "method": {"name": "r²SCAN+rVV10", "program": "dft", "known_error": "In our tests on 74 crystals, 83 quadrupole couplings of various elements lay typically 10% from the measured ones, and within 25% four times in five, though small ones can be far off."}, "notes": ["The gradients are for atoms at rest. Vzz is the tensor's principal value of largest size. A coupling is the size of eQVzz/h, for the isotope's tabulated quadrupole moment Q (Stone, IAEA, INDC(NDS)-0833, 2021). A site's number counts its element's sites in the structure's order.", "Our tests had no ²H, and no ¹⁴N in a molecule. Where water or a CH₃, NH₃ or NH₄ group turns, a measured coupling is an average, and can be far smaller.", "The remaining notes are on the crystal's structure and ground state.", "In a crystal of molecules, the gap in r²SCAN+rVV10 was typically 35 to 45% narrower than by G₀W₀ in our tests."], "caution": "Some of these results are doubtful; see the notes after them.", "structure": {"cell": {"a": 7.132, "b": 6.982, "c": 7.729, "beta": 98.06}, "sites": [["C", "2a", 0.0353, 0, 0.2646], ["C", "2a", 0.0629, 0.5483, 0.5777], ["C", "2a", 0.0899, 0.5514, 0.9039], ["C", "2a", 0.2527, 0.4432, 0.5922], ["C", "2a", 0.3477, 0.4701, 0.4311], ["C", "2a", 0.3796, 0.4965, 0.7601], ["H", "2a", 0.0242, 0.0105, 0.5451], ["H", "2a", 0.0298, 0.5073, 0.0194], ["H", "2a", 0.071, 0.847, 0.2653], ["H", "2a", 0.0894, 0.7029, 0.5752], ["H", "2a", 0.118, 0.7052, 0.9106], ["H", "2a", 0.1677, 0.0794, 0.2691], ["H", "2a", 0.2242, 0.2886, 0.5961], ["H", "2a", 0.2636, 0.3073, 0.9177], ["H", "2a", 0.3644, 0.4927, 0.0257], ["H", "2a", 0.4147, 0.6488, 0.7643], ["H", "2a", 0.4142, 1.003, 0.6494], ["H", "2a", 0.4898, 0.9137, 0.2208], ["O", "2a", 0.2609, 0.465, 0.284], ["O", "2a", 0.466, 0.9943, 0.535], ["N", "2a", 0.2784, 0.4554, 0.9123], ["Cl", "2a", 0.3078, 0.0143, 0.8697]], "relaxed_in": "r²SCAN+rVV10", "starting_structure": "a measured one from the Crystallography Open Database"}, "values": {"sites": {"C1": {"Vzz_1e21_V_per_m2": -0.75, "asymmetry": 0.71}, "C2": {"Vzz_1e21_V_per_m2": 0.9, "asymmetry": 0.99}, "C3": {"Vzz_1e21_V_per_m2": 4.12, "asymmetry": 0.24}, "C4": {"Vzz_1e21_V_per_m2": 0.75, "asymmetry": 0.45}, "C5": {"Vzz_1e21_V_per_m2": 3.87, "asymmetry": 0.87}, "C6": {"Vzz_1e21_V_per_m2": 3.6, "asymmetry": 0.29}, "H1": {"Vzz_1e21_V_per_m2": 2.7, "asymmetry": 0.02, "isotope": "2H", "quadrupole_coupling_size_MHz": 0.186, "highest_NQR_line_MHz": 0.14}, "H2": {"Vzz_1e21_V_per_m2": 2.67, "asymmetry": 0.06, "isotope": "2H", "quadrupole_coupling_size_MHz": 0.184, "highest_NQR_line_MHz": 0.141}, "H3": {"Vzz_1e21_V_per_m2": 2.65, "asymmetry": 0.03, "isotope": "2H", "quadrupole_coupling_size_MHz": 0.183, "highest_NQR_line_MHz": 0.139}, "H4": {"Vzz_1e21_V_per_m2": 2.69, "asymmetry": 0.02, "isotope": "2H", "quadrupole_coupling_size_MHz": 0.186, "highest_NQR_line_MHz": 0.141}, "H5": {"Vzz_1e21_V_per_m2": 2.59, "asymmetry": 0.07, "isotope": "2H", "quadrupole_coupling_size_MHz": 0.179, "highest_NQR_line_MHz": 0.138}, "H6": {"Vzz_1e21_V_per_m2": 2.75, "asymmetry": 0.02, "isotope": "2H", "quadrupole_coupling_size_MHz": 0.19, "highest_NQR_line_MHz": 0.144}, "H7": {"Vzz_1e21_V_per_m2": 2.59, "asymmetry": 0.01, "isotope": "2H", "quadrupole_coupling_size_MHz": 0.179, "highest_NQR_line_MHz": 0.135}, "H8": {"Vzz_1e21_V_per_m2": 2.52, "asymmetry": 0.02, "isotope": "2H", "quadrupole_coupling_size_MHz": 0.174, "highest_NQR_line_MHz": 0.131}, "H9": {"Vzz_1e21_V_per_m2": 2.87, "asymmetry": 0.02, "isotope": "2H", "quadrupole_coupling_size_MHz": 0.198, "highest_NQR_line_MHz": 0.15}, "H10": {"Vzz_1e21_V_per_m2": 2.65, "asymmetry": 0.06, "isotope": "2H", "quadrupole_coupling_size_MHz": 0.183, "highest_NQR_line_MHz": 0.14}, "H11": {"Vzz_1e21_V_per_m2": 2.62, "asymmetry": 0.12, "isotope": "2H", "quadrupole_coupling_size_MHz": 0.181, "highest_NQR_line_MHz": 0.141}, "H12": {"Vzz_1e21_V_per_m2": 2.72, "asymmetry": 0.06, "isotope": "2H", "quadrupole_coupling_size_MHz": 0.188, "highest_NQR_line_MHz": 0.144}, "O1": {"Vzz_1e21_V_per_m2": -14.5, "asymmetry": 0.07, "isotope": "17O", "quadrupole_coupling_size_MHz": 8.99, "highest_NQR_line_MHz": 2.69}, "O2": {"Vzz_1e21_V_per_m2": 12.3, "asymmetry": 0.24, "isotope": "17O", "quadrupole_coupling_size_MHz": 7.61, "highest_NQR_line_MHz": 2.26}, "N": {"Vzz_1e21_V_per_m2": 1.98, "asymmetry": 1.0, "isotope": "14N", "quadrupole_coupling_size_MHz": 0.979, "highest_NQR_line_MHz": 0.977}, "Cl": {"Vzz_1e21_V_per_m2": 2.38, "asymmetry": 0.64, "Vzz_axis": "at 22° to the line to its nearest atom, an H", "isotope": "35Cl", "quadrupole_coupling_size_MHz": 4.71, "highest_NQR_line_MHz": 2.51}}}, "ground_state": {"method": "r²SCAN+rVV10", "program": "dft", "energy_above_hull_meV_per_atom": 109, "magnetic_order": "none"}, "notes_on_the_results": {"notes": ["By Löwdin's projections, Cl's p orbital along the axis of Vzz holds 1.84 electrons, and the two across it 1.91 each on average. These counts move charge from anions to cations, so they compare only between sites with like neighbours, and to about 0.03 electron. In our tests an imbalance of under 0.2 electron followed the gradient poorly.", "Where the asymmetry is near 1, Vzz's sign and axis say little.", "The remaining notes are on the crystal's structure and ground state.", "Its volume ends 5% smaller than in the measured structure from which it began. The calculation leaves out thermal and zero-point expansion."]}, "run_times": {"this_property": ["r²SCAN+rVV10 single point with electric field gradients (44 atoms, 120 k-points): 18 s on 16 vCPUs (AMD EPYC).", "r²SCAN+rVV10 single point (44 atoms, 120 k-points): 35 s on 16 vCPUs (AMD EPYC).", "Together these used 14 vCPU-minutes."]}}